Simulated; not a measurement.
{"formula": "LaY2In9", "space_group": "P4/mmm", "property": "relaxed structure and formation energy", "method": {"name": "r²SCAN", "program": "dft", "known_error": "On alloys and other crystals with few anions or none in our tests, it missed measured formation enthalpies by 0.05 eV per atom and volumes by 1.5% on average. Its competing phases and elements may have used any of our builds. Put on one zero, their energies agreed within 0.13 meV per atom in nine of ten, but about one magnetic run in fifty ended in another state."}, "notes": ["A learned potential took the relaxation's first steps, and DFT finished it. No distortion of lower symmetry was looked for, except any that an order of spins or orbitals brings, so the crystal may be unstable against one.", "The hull is built from a list of measured and predicted phases of these elements, in the same method. Most of those were relaxed by a learned potential and then loosely by DFT, which in a few left the potential's cell as it was.", "In our tests the cohesive energies of 22 transition metals missed by 0.4 eV per atom on average, and a compound carries its elements' errors in proportion.", "The states at the Fermi level are averaged over about 0.1 eV.", "A label such as In1 counts that element's sites, in the structure's order.", "The formation energy is relative to double hcp La, hcp Y (ferromagnetic in r²SCAN, unlike the real metal; the moments lower that metal by about 40 meV per Y atom) and tetragonal In.", "Our list of phases has no other structure of this formula, so none was compared."], "structure": {"cell": {"a": 4.67, "c": 13.976}, "sites": [["La", "1a", 0, 0, 0], ["Y", "2g", 0, 0, 0.3379], ["In", "1c", 0.5, 0.5, 0], ["In", "2e", 0, 0.5, 0.5], ["In", "2h", 0.5, 0.5, 0.3353], ["In", "4i", 0, 0.5, 0.1734]], "relaxed_in": "r²SCAN", "before_relaxation": {"source": "a calculated one from the Alexandria database", "space_group": "P4/mmm", "cell": {"a": 4.697, "c": 14.061}, "sites": [["La", "1a", 0, 0, 0], ["Y", "2g", 0, 0, 0.3373], ["In", "1c", 0.5, 0.5, 0], ["In", "2e", 0, 0.5, 0.5], ["In", "2h", 0.5, 0.5, 0.3346], ["In", "4i", 0, 0.5, 0.1724]]}}, "values": {"formation_energy_eV_per_atom": -0.55, "energy_above_hull_meV_per_atom": 2, "cohesive_energy_eV_per_atom": 3.36, "band_gap_eV": 0.0, "states_at_fermi_level_per_eV_per_atom": 0.46, "unenhanced_sommerfeld_coefficient_mJ_per_K2_per_mol_of_atoms": 1.08, "density_g_per_cm3": 7.36, "volume_Å3_per_atom": 25.4, "magnetic_order": "none", "dimensions_of_bonding": 3, "is_polar": false, "nearest_neighbours_Å": {"In–In": 3.25, "Y–In": 3.25, "La–In": 3.3}, "neighbours": {"La": "12 In (4 at 3.30 and 8 at 3.37 Å) [cuboctahedron]", "Y": "12 In (4 at 3.25, 4 at 3.28 and 4 at 3.30 Å) [cuboctahedron]", "In1": "4 La at 3.30 Å and 8 In at 3.37 Å [cuboctahedron]", "In2": "4 Y at 3.25 Å and 8 In (4 at 3.28 and 4 at 3.30 Å) [cuboctahedron]", "In3": "8 In (4 at 3.25 and 4 at 3.28 Å) and 4 Y at 3.30 Å [cuboctahedron]", "In4": "8 In (2 at 3.25, 4 at 3.30 and 2 at 3.37 Å), 2 Y at 3.28 Å and 2 La at 3.37 Å [cuboctahedron]"}, "lowest_mixture_of_other_formulas": [{"formula": "YIn3", "space_group": "Pm-3m", "share_of_atoms": 0.667, "formation_energy_eV_per_atom": -0.528, "structure_is_from": "the Materials Project"}, {"formula": "LaIn3", "space_group": "P6_3/mmc", "share_of_atoms": 0.333, "formation_energy_eV_per_atom": -0.598, "structure_is_by_analogy": true}], "energy_above_that_mixture_meV_per_atom": 2}, "notes_on_the_results": {"notes": ["The relaxed crystal is itself among the listed phases, one from Alexandria.", "No lower state came from starting with parallel or opposed spins."]}, "run_times": {"relaxation_and_ground_state": ["The learned potential PET-MAD, first guess at the structure, which DFT may not use (12 atoms): 18 s on 4 vCPUs (AMD EPYC).", "r²SCAN single point, 6 runs (12 atoms): from 11 s (128 k-points, light settings) to 19 s (128 k-points, spin-polarised, light settings) on 4 vCPUs (AMD EPYC), summing to 87 s.", "r²SCAN single point, 4 runs (24 atoms, 64 k-points, spin-polarised, light settings): 10 to 15 s each on 16 vCPUs (AMD EPYC), summing to 46 s.", "r²SCAN relaxation (12 atoms, 128 k-points, 4 steps): 9 s on 16 vCPUs (AMD EPYC).", "r²SCAN single point with band energies (12 atoms, 144 k-points, bands at 102 k-points): 13 s on 16 vCPUs (AMD EPYC).", "Together these used 25 vCPU-minutes."]}}